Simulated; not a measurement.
{"formula": "LaMoN3", "space_group": "R3c", "property": "relaxed structure and formation energy", "method": {"name": "r²SCAN", "program": "dft", "known_error": "On compounds other than oxides and halides in our tests, it missed measured formation enthalpies by 0.06 eV per atom and volumes by 1.6% on average. Its competing phases and elements may have used one too. Put on one zero, their energies agreed within 0.13 meV per atom in nine of ten, but about one magnetic run in fifty ended in another state."}, "notes": ["A learned potential took the relaxation's first steps, and DFT finished it. No distortion of lower symmetry was looked for, except any that an order of spins or orbitals brings, so the crystal may be unstable against one.", "The hull is built from a list of measured and predicted phases of these elements, in the same method. Most of those were relaxed by a learned potential and then loosely by DFT, which in a few left the potential's cell as it was.", "In our tests the cohesive energies of 22 transition metals missed by 0.4 eV per atom on average, and a compound carries its elements' errors in proportion.", "The formation energy is relative to double hcp La, bcc Mo and N₂ molecules.", "The relaxed crystal is itself among the listed phases, one from the Materials Project.", "The gap in r²SCAN is typically 20 to 30% too narrow, by our tests."], "structure": {"cell": {"a": 5.694, "c": 14.031}, "sites": [["La", "6a", 0, 0, 0], ["Mo", "6a", 0, 0, 0.247], ["N", "18b", 0.1147, 0.335, 0.3561]], "relaxed_in": "r²SCAN", "before_relaxation": {"source": "a calculated one from the Materials Project", "space_group": "R3c", "cell": {"a": 5.728, "c": 14.079}, "sites": [["La", "6a", 0, 0, 0], ["Mo", "6a", 0, 0, 0.2487], ["N", "18b", 0.1087, 0.3341, 0.357]]}}, "values": {"formation_energy_eV_per_atom": -1.098, "energy_above_hull_meV_per_atom": 0, "cohesive_energy_eV_per_atom": 5.88, "band_gap_eV": 1.43, "gap_is_direct": false, "least_direct_gap_eV": 1.74, "density_g_per_cm3": 7.0, "volume_Å3_per_atom": 13.13, "magnetic_order": "none", "dimensions_of_bonding": 3, "is_polar": true, "nearest_neighbours_Å": {"Mo–N": 1.85, "La–N": 2.57}, "neighbours": {"La": "12 N (6 at 2.57 to 2.63 and 6 at 3.14 to 3.16 Å), 8 Mo at 3.47 to 3.55 Å and 6 La at 4.03 Å [distorted LaN₁₂ cuboctahedron]", "Mo": "6 N (3 at 1.85 and 3 at 2.27 Å) and 8 La at 3.47 to 3.55 Å [MoN₆ octahedron, uneven bonds, angles 80 to 102°]", "N": "2 Mo at 1.85 and 2.27 Å (156° apart) and 4 La (2 at 2.57 to 2.63 and 2 at 3.14 to 3.16 Å)"}, "lowest_mixture_of_other_formulas": [{"formula": "La2MoN4", "space_group": "P2_1/c", "share_of_atoms": 0.7, "formation_energy_eV_per_atom": -1.37, "structure_is_by_analogy": true}, {"formula": "Mo5N6", "space_group": "P6_3/mcm", "share_of_atoms": 0.22, "formation_energy_eV_per_atom": -0.595, "structure_is_by_analogy": true}, {"formula": "N2", "space_group": "Pa-3", "share_of_atoms": 0.08, "formation_energy_eV_per_atom": -0.016, "structure_is_from": "the Materials Project"}], "energy_above_that_mixture_meV_per_atom": -7}, "notes_on_the_results": {"notes": ["Through its 12 N, La shares faces with 6 La and 8 Mo, and corners with 12 La. Through its 6 N, Mo shares faces with 8 La, and corners with 6 Mo (Mo–N–Mo 156°).", "Another structure of this formula, one from the Materials Project in space group C2/c, lies 3 meV per atom below the crystal, which counts as a tie, and its volume is about 24% larger.", "No moments survive from a start with parallel spins.", "The band gap is indirect, from the zone-boundary point k = (0, 0.5, 1) to a point near k = (0.42, 0.03, 0.56). The least direct gap lies at a point near k = (0.36, 0.36, 0). Here k is in the reciprocal axes of the conventional cell."]}, "run_times": {"relaxation_and_ground_state": ["The learned potential PET-MAD, first guess at the structure, which DFT may not use (10 atoms): 9 s on 4 vCPUs (Intel Xeon).", "r²SCAN single point, 2 runs (10 atoms): 10 s (4×4×4 k-mesh, spin-polarised) and 12 s (7×7×7 k-mesh) on 4 vCPUs (AMD EPYC).", "r²SCAN relaxation (10 atoms, 4×4×4 k-mesh, 7 steps): 15 s on 4 vCPUs (AMD EPYC).", "r²SCAN single point with band energies, 2 runs (10 atoms, 4×4×4 k-mesh): 10 s (bands at 42 k-points) and 13 s (bands at 62 k-points) on 4 vCPUs (AMD EPYC).", "Together these used 4.6 vCPU-minutes."]}}